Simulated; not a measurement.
{"formula": "Rb2GeO2S", "space_group": "P-1", "property": "relaxed structure and formation energy", "method": {"name": "r²SCAN", "program": "dft", "known_error": "On oxides and halides in our tests, it missed measured formation enthalpies by 0.07 eV per atom and volumes by 1% on average. Its competing phases and elements may have used any of our builds. Put on one zero, their energies agreed within 0.13 meV per atom in nine of ten, but about one magnetic run in fifty ended in another state."}, "notes": ["The hull is built from a list of measured and predicted phases of these elements, in the same method. Most of those were relaxed by a learned potential and then loosely by DFT, which in a few left the potential's cell as it was.", "A label such as Rb1 counts that element's sites, in the structure's order.", "Our list of phases has no other structure of this formula, so none was compared.", "The gap in r²SCAN is typically 20 to 30% too narrow, by our tests."], "caution": "Some of these results are doubtful; see the notes after them.", "structure": {"cell": {"a": 6.783, "b": 6.643, "c": 7.242, "alpha": 74.01, "beta": 68.94, "gamma": 70.52}, "sites": [["Rb", "2i", 0.1096, 0.143, 0.2047], ["Rb", "2i", 0.4129, 0.5562, 0.2635], ["Ge", "2i", 0.3786, 0.0283, 0.6872], ["O", "2i", 0.3705, 0.8992, 0.4949], ["O", "2i", 0.436, 0.839, 0.8874], ["S", "2i", 0.1161, 0.3183, 0.7306]], "relaxed_in": "r²SCAN", "before_relaxation": {"source": "a calculated one from the Open Quantum Materials Database", "space_group": "P-1", "cell": {"a": 6.517, "b": 7.076, "c": 7.64, "alpha": 71.64, "beta": 65.75, "gamma": 64.44}, "sites": [["Rb", "2i", 0.0987, 0.1395, 0.184], ["Rb", "2i", 0.3807, 0.542, 0.2554], ["Ge", "2i", 0.3818, 0.0472, 0.6817], ["O", "2i", 0.3176, 0.9653, 0.5046], ["O", "2i", 0.4043, 0.8523, 0.8843], ["S", "2i", 0.1628, 0.3706, 0.7305]]}}, "values": {"formation_energy_eV_per_atom": -1.641, "energy_above_hull_meV_per_atom": 14, "cohesive_energy_eV_per_atom": 3.98, "band_gap_eV": 3.47, "gap_is_direct": false, "least_direct_gap_eV": 3.5, "density_g_per_cm3": 3.62, "volume_Å3_per_atom": 23.54, "magnetic_order": "none", "dimensions_of_bonding": 3, "is_polar": false, "nearest_neighbours_Å": {"Ge–O": 1.71, "Ge–S": 2.15, "Rb–O": 2.84}, "neighbours": {"Rb1": "4 O at 2.95 to 3.26 Å, 3 S (1 at 3.30, 1 at 3.48 and 1 at 3.71 Å) and 3 Ge (1 at 3.58, 1 at 3.61 and 1 at 3.70 Å) [1 more S at 4.30 Å]", "Rb2": "4 O at 2.84 to 3.22 Å and 3 S (1 at 3.39, 1 at 3.50 and 1 at 3.58 Å)", "Ge": "3 O (1 at 1.71, 1 at 1.85 and 1 at 1.86 Å) and 1 S at 2.15 Å [GeO₃S tetrahedron, angles 88 to 121°]", "O1": "2 Ge at 1.85 and 1.86 Å (92° apart) and 4 Rb at 3.01 to 3.26 Å", "O2": "1 Ge at 1.71 Å and 4 Rb at 2.84 to 3.19 Å", "S": "1 Ge at 2.15 Å and 6 Rb at 3.30 to 3.71 Å"}, "shortest_distances_of_other_pairs_Å": {"Ge–Ge": 2.67, "Rb–Rb": 3.74}, "lowest_mixture_of_other_formulas": [{"formula": "Rb2Ge2O5", "space_group": "C2/c", "share_of_atoms": 0.375, "formation_energy_eV_per_atom": -1.907, "structure_is_from": "OQMD"}, {"formula": "Rb4GeS4", "space_group": "P-43n", "share_of_atoms": 0.375, "formation_energy_eV_per_atom": -1.242, "structure_is_by_analogy": true}, {"formula": "Rb2GeO3", "space_group": "P2_1/c", "share_of_atoms": 0.25, "formation_energy_eV_per_atom": -1.893, "structure_is_from": "the Materials Project"}], "energy_above_that_mixture_meV_per_atom": 14}, "notes_on_the_results": {"notes": ["DFT reaches this structure both by itself and after a learned potential has taken the relaxation's first steps. No distortion of lower symmetry was looked for, except any that an order of spins or orbitals brings, so the crystal may be unstable against one.", "The crystal's relaxation moved far from the starting structure.", "Through its 3 O and 1 S, Ge shares an edge with 1 Ge. That count leaves out Rb.", "The formation energy is relative to bcc Rb, diamond Ge, O₂ molecules and orthorhombic S₈.", "No moments survive from a start with parallel spins.", "The band gap is indirect, from the zone-boundary point k = (0.5, 0.5, 0) to Γ. The least direct gap lies at Γ. Here k is in the reciprocal axes of the conventional cell."]}, "run_times": {"relaxation_and_ground_state": ["The learned potential PET-MAD, first guess at the structure, which DFT may not use (12 atoms): 23 s on 4 vCPUs (AMD EPYC).", "r²SCAN single point (12 atoms, 36 k-points, spin-polarised): 25 s on 4 vCPUs (Intel Xeon).", "r²SCAN single point, 2 runs (12 atoms): 6 s (48 k-points, spin-polarised) and 11 s (150 k-points) on 16 vCPUs.", "r²SCAN relaxation, 3 runs (12 atoms): from 3 s (3×3×3 k-mesh, 2 steps) to 15 s (36 k-points, 6 steps) on 16 vCPUs (Intel Xeon), summing to 32 s.", "r²SCAN single point with band energies (12 atoms, 36 k-points, bands at 154 k-points): 9 s on 16 vCPUs (Intel Xeon).", "r²SCAN single point with band energies (12 atoms, 36 k-points, bands at 30 k-points): 15 s on 4 vCPUs (Intel Xeon).", "Together these used 20 vCPU-minutes."]}}